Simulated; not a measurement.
{"formula": "La2SnI2", "space_group": "P-3m1", "property": "band gap", "method": {"name": "HSE06, without phonons or spin–orbit coupling, but for the values that name the coupling", "program": "dft", "known_error": "In our tests on 27 semiconductors to which it gave under 1 eV, HSE06 missed the measured gap by 0.2 eV on average."}, "notes": ["The change that spin–orbit coupling makes to the gap is from HSE06 made self-consistent with it.", "In our tests on 16 gaps under 4 eV, HSE06 with the coupling was 0.2 eV narrower than measured on average, and it can be 1 eV narrower in an ionic crystal.", "The remaining notes are on the crystal's structure and ground state.", "The ground state's two gaps alone don't show whether spin–orbit coupling has inverted the bands."], "structure": {"cell": {"a": 4.623, "c": 10.883}, "sites": [["La", "2d", "1/3", "2/3", 0.1655], ["Sn", "1a", 0, 0, 0], ["I", "2d", "1/3", "2/3", 0.6539]], "relaxed_in": "r²SCAN+rVV10", "starting_structure": "a calculated one from the Alexandria database"}, "values": {"band_gap_eV": 0.42, "gap_type": "indirect", "valence_top_at": "Γ", "conduction_bottom_at": "M", "least_direct_gap_eV": 0.66, "least_direct_gap_at": "M", "band_gap_with_spin_orbit_eV": 0.27, "least_direct_gap_with_spin_orbit_eV": 0.62}, "ground_state": {"method": "r²SCAN+rVV10", "program": "dft", "energy_above_hull_meV_per_atom": 0, "band_gap_eV": 0.35, "band_gap_with_spin_orbit_eV": 0.23, "magnetic_order": "none"}, "run_times": {"this_property": ["HSE06 single point (5 atoms, 72 k-points): 14 s on 16 vCPUs (Intel Xeon).", "HSE06+SOC single point (5 atoms, 72 k-points): 2.9 min on 16 vCPUs (Intel Xeon).", "HSE06+SOC single point with band energies (5 atoms, 72 k-points, bands at 5 k-points): 4.6 min on 16 vCPUs (Intel Xeon).", "Together these used 2.0 vCPU-hours."]}}